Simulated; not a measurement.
{"formula": "Y3RuZn2", "space_group": "P4/mmm", "property": "orbital make-up of the electronic states", "method": {"name": "r²SCAN, with Löwdin's projections of the states", "program": "our DFT code", "known_error": "In our tests on 61 crystals, our DFT code and VASP agreed within 0.05 eV on a centre and 1 point on a share nine times in ten, but another choice of orbitals often changes a share by 10 to 60% of itself, and typically moves a centre by 0.1 eV, or by 0.3 for an early metal's d and 0.7 for a metal's p."}, "notes": ["Our DFT code projects the states on free atoms' orbitals, made orthogonal by Löwdin's method, and our own script averages over energy, so counts and shares are approximate.", "A shell's centre is the mean energy of the middle 80% of its filled states, over all its element's atoms, and its marks are the means around their 10% and 90% points. Its count includes its share of the bonds, so a formally empty shell has one too.", "In our tests against measurement (in arXiv:1505.05245 and arXiv:2007.11150), r²SCAN put the d states of Zn and Cd 1.6 to 3.2 eV too high.", "Energies are from the Fermi level, and states are counted down to −12 eV, or −17 for Y 4d and Zn 3d. A shell may have gaps between its marks, so its centre is a mean and needn't be a level. Weight in a distant band can pull a mark far out, and the centre too.", "Densities of states are of both spins, and are converged to about 5%, except beside narrow peaks and in dips. Those at the Fermi level are averaged over about 0.1 eV, so beside a steep edge they take in its tail.", "The rest of the states lies in shells that aren't named, such as most elements' outer s, or in no orbital, as between the atoms. Most metals' empty p shells aren't projected on, so their neighbours' counts and shares take in part of that weight.", "The d shell of Y is wide enough to take in part of the neighbours' states, so its weight in the filled states and at the Fermi level can be too high."], "caution": "The crystal's structure or ground state is in some doubt; see the notes after the results.", "values": {"filled_shells": {"Y 4d": {"electrons_per_atom": 2.3, "centre_eV": -1.78, "lower_mark_eV": -4.3, "upper_mark_eV": -0.3}, "Ru 4d": {"electrons_per_atom": 7.5, "centre_eV": -1.71, "lower_mark_eV": -2.6, "upper_mark_eV": -0.9}, "Zn 3d": {"electrons_per_atom": 9.9, "centre_eV": -7.21, "lower_mark_eV": -7.3, "upper_mark_eV": -7.1}}, "states_at_the_fermi_level_per_eV_per_atom": 0.71, "mean_states_per_eV_per_atom_in_ranges_from_the_fermi_level": {"−1.5 to 0 eV": 0.85, "−0.3 to 0 eV": 0.75, "0 to 0.3 eV": 0.72, "0 to 1.5 eV": 0.51}, "shares_at_the_fermi_level_percent": {"Y 4d": 57, "Ru 4d": 11, "Zn 3d": 1, "the rest": 31}, "states_at_the_fermi_level_per_eV_per_atom_of_its_element": {"Y 4d": 0.81, "Ru 4d": 0.46, "Zn 3d": 0.016}}, "structure": {"cell": {"a": 3.5, "c": 10.591}, "sites": [["Y", "1a", 0, 0, 0], ["Y", "2g", 0, 0, 0.3463], ["Ru", "1d", 0.5, 0.5, 0.5], ["Zn", "2h", 0.5, 0.5, 0.1706]], "relaxed_in": "r²SCAN", "starting_structure": "a calculated one from the Alexandria database"}, "ground_state": {"method": "r²SCAN", "program": "our DFT code", "energy_above_hull_meV_per_atom": 6, "magnetic_order": "none"}, "notes_on_the_results": {"notes": ["Within 1.5 eV of the Fermi level the density of states, per eV and atom and averaged over about 0.1 eV, is highest (1.65) at the lower end of that range. Within 1.5 eV of the Fermi level it is lowest (0.35) at +1.20 eV.", "The remaining notes are on the crystal's structure and ground state.", "Another structure of this formula, one built by analogy with a form of Y₃RuRh₂, in space group Cmmm, lies 6 meV per atom below the crystal."]}, "run_times": {"this_property": ["Our DFT code, r²SCAN single point with density of states (6 atoms, 400 k-points, 2,527-point k-mesh for the density of states): 27 s on 4 vCPUs (AMD EPYC)."]}}